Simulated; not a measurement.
{"formula": "MnMo6Se8", "space_group": "R-3", "property": "orbital make-up of the electronic states", "method": {"name": "r²SCAN, with Löwdin's projections of the states", "program": "our DFT code", "known_error": "In our tests on 61 crystals, our DFT code and VASP agreed within 0.05 eV on a centre and 1 point on a share nine times in ten, but another choice of orbitals often changes a share by 10 to 60% of itself, and typically moves a centre by 0.1 eV, or by 0.3 for an early metal's d and 0.7 for a metal's p."}, "notes": ["Our DFT code projects the states on free atoms' orbitals, made orthogonal by Löwdin's method, and our own script averages over energy, so counts and shares are approximate.", "A shell's centre is the mean energy of the middle 80% of its filled states, over all its element's atoms, and its marks are the means around their 10% and 90% points. Its count includes its share of the bonds, so a formally empty shell has one too.", "Energies are from the Fermi level, and states are counted down to −12 eV, or −17 for Mo 4d and Se 4p. A shell may have gaps between its marks, so its centre is a mean and needn't be a level. Weight in a distant band can pull a mark far out, and the centre too.", "Densities of states are of both spins, and are converged to about 5%, except beside narrow peaks and in dips. Those at the Fermi level are averaged over about 0.1 eV, so beside a steep edge they take in its tail.", "The rest of the states lies in shells that aren't named, such as most elements' outer s, or in no orbital, as between the atoms. Most metals' empty p shells aren't projected on, so their neighbours' counts and shares take in part of that weight.", "These states are calculated without spin–orbit coupling, which would split Se 4p.", "The remaining notes are on the crystal's structure and ground state.", "Without a U, r²SCAN can turn an insulating sulfide or selenide with moments into a metal, as r²SCAN did GaV₄S₈ in our tests, though most such metals had no gap in HSE06 either.", "r²SCAN can give a metal moments that are too large, or that the real one lacks, and can choose the wrong order."], "caution": "The crystal's structure or ground state is in some doubt; see the notes after the results.", "values": {"filled_shells": {"Mn 3d": {"electrons_per_atom": 5.3, "centre_eV": -4.01, "lower_mark_eV": -5.1, "upper_mark_eV": -2.5}, "Mo 4d": {"electrons_per_atom": 5.2, "centre_eV": -2.44, "lower_mark_eV": -6.1, "upper_mark_eV": -0.5}, "Se 4p": {"electrons_per_atom": 4.5, "centre_eV": -3.42, "lower_mark_eV": -5.5, "upper_mark_eV": -1.2}}, "states_at_the_fermi_level_per_eV_per_atom": 0.39, "mean_states_per_eV_per_atom_in_ranges_from_the_fermi_level": {"−1.5 to 0 eV": 0.73, "−0.3 to 0 eV": 0.48, "0 to 0.3 eV": 0.42, "0 to 1.5 eV": 0.23}, "shares_at_the_fermi_level_percent": {"Mo 4d": 62, "Se 4p": 32, "Mn 3d": 2, "the rest": 4}, "states_at_the_fermi_level_per_eV_per_atom_of_its_element": {"Mn 3d": 0.091, "Mo 4d": 0.6, "Se 4p": 0.24}}, "structure": {"cell": {"a": 9.745, "c": 11.237}, "sites": [["Mn", "3a", 0, 0, 0], ["Mo", "18f", 0.0181, 0.1667, 0.4014], ["Se", "6c", 0, 0, 0.2216], ["Se", "18f", 0.0054, 0.3815, 0.255]], "relaxed_in": "r²SCAN", "starting_structure": "a calculated one from the Alexandria database"}, "ground_state": {"method": "r²SCAN", "program": "our DFT code", "energy_above_hull_meV_per_atom": 40, "magnetic_order": "antiferromagnetic"}, "notes_on_the_results": {"notes": ["Within 1.5 eV of the Fermi level the density of states, per eV and atom and averaged over about 0.1 eV, is highest (1.07) at −1.25 eV. Unaveraged, it is under 0.002, as in a gap or a very light band, from about +0.37 to +1.22 eV.", "The remaining notes are on the crystal's structure and ground state.", "A non-collinear magnetic order, of which none was calculated, is likely to be lower.", "In its magnetic order, a distortion shifts atoms by up to 0.01 Å, which is averaged out in the structure that is given.", "The ground state's Fermi level lies about 0.4 eV below a gap of about 0.8 eV, with 4 holes between them for every 30 atoms."]}, "run_times": {"this_property": ["Our DFT code, r²SCAN single point with density of states (30 atoms, 96 k-points, 490-point k-mesh for the density of states, spin-polarised): 12 min on 16 vCPUs (Intel Xeon)."]}}